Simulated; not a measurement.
{"formula": "ScTaGa", "space_group": "P4/nmm", "property": "relaxed structure and formation energy", "method": {"name": "r²SCAN", "program": "dft", "known_error": "On alloys and other crystals with few anions or none in our tests, it missed measured formation enthalpies by 0.05 eV per atom and volumes by 1.5% on average. Its competing phases and elements may have used any of our builds. Put on one zero, their energies agreed within 0.13 meV per atom in nine of ten, but about one magnetic run in fifty ended in another state."}, "notes": ["A learned potential took the relaxation's first steps, and DFT finished it. No distortion of lower symmetry was looked for, except any that an order of spins or orbitals brings, so the crystal may be unstable against one.", "The values with spin–orbit coupling rest on a further run, with no atom moved. All the others leave it out.", "The hull is built from a list of measured and predicted phases of these elements, in the same method. Most of those were relaxed by a learned potential and then loosely by DFT, which in a few left the potential's cell as it was.", "In our tests the cohesive energies of 22 transition metals missed by 0.4 eV per atom on average, and a compound carries its elements' errors in proportion.", "The states at the Fermi level are averaged over about 0.1 eV.", "The formation energy is relative to hcp Sc (ferromagnetic in r²SCAN, unlike the real metal; the moments lower that metal by about 40 meV per Sc atom), bcc Ta and α-Ga.", "Our list of phases has no other structure of this formula, so none was compared."], "values": {"formation_energy_eV_per_atom": -0.444, "energy_above_hull_meV_per_atom": 17, "cohesive_energy_eV_per_atom": 5.38, "band_gap_eV": 0.0, "states_at_fermi_level_per_eV_per_atom": 0.34, "unenhanced_sommerfeld_coefficient_mJ_per_K2_per_mol_of_atoms": 0.8, "density_g_per_cm3": 8.46, "volume_Å3_per_atom": 19.33, "magnetic_order": "none", "formation_energy_with_spin_orbit_eV_per_atom": -0.442, "band_gap_with_spin_orbit_eV": 0.0, "states_at_fermi_level_with_spin_orbit_per_eV_per_atom": 0.35, "dimensions_of_bonding": 3, "is_polar": false, "nearest_neighbours_Å": {"Ta–Ta": 2.78, "Ta–Ga": 2.81, "Sc–Ga": 2.83}, "neighbours": {"Sc": "5 Ga (4 at 2.83 and 1 at 2.95 Å), 4 Ta at 3.23 Å and 4 Sc at 3.67 Å", "Ta": "4 Ta at 2.78 Å, 4 Ga at 2.81 Å and 4 Sc at 3.23 Å [distorted cuboctahedron]", "Ga": "4 Ta at 2.81 Å and 5 Sc (4 at 2.83 and 1 at 2.95 Å)"}, "shortest_distances_of_other_pairs_Å": {"Ga–Ga": 3.93}, "lowest_mixture_of_other_formulas": [{"formula": "Sc3Ga2", "space_group": "I4/mcm", "share_of_atoms": 0.556, "formation_energy_eV_per_atom": -0.643, "structure_is_from": "the Materials Project"}, {"formula": "Ta2Ga", "space_group": "I4/mcm", "share_of_atoms": 0.333, "formation_energy_eV_per_atom": -0.308, "structure_is_from": "OQMD"}, {"formula": "Ta", "space_group": "P-42_1m", "share_of_atoms": 0.111, "formation_energy_eV_per_atom": -0.01, "lies_below_the_elements_reference": true, "structure_is_from": "the Materials Project"}], "energy_above_that_mixture_meV_per_atom": 17}, "structure": {"origin_choice": 2, "cell": {"a": 3.928, "c": 7.517}, "sites": [["Sc", "2c", 0.25, 0.25, 0.3408], ["Ta", "2a", 0.75, 0.25, 0], ["Ga", "2c", 0.25, 0.25, 0.7329]], "relaxed_in": "r²SCAN", "before_relaxation": {"source": "a calculated one from the Alexandria database", "space_group": "P4/nmm", "origin_choice": 2, "cell": {"a": 3.946, "c": 7.543}, "sites": [["Sc", "2c", 0.25, 0.25, 0.3417], ["Ta", "2a", 0.75, 0.25, 0], ["Ga", "2c", 0.25, 0.25, 0.7313]]}}, "notes_on_the_results": {"notes": ["No lower state came from starting with parallel spins."]}, "run_times": {"relaxation_and_ground_state": ["The learned potential PET-MAD, first guess at the structure, which DFT may not use (6 atoms): 16 s on 4 vCPUs (AMD EPYC).", "r²SCAN single point, 5 runs (6 atoms): from 6 s (294 k-points, light settings) to 12 s (810 k-points) on 4 vCPUs (AMD EPYC), summing to 45 s.", "r²SCAN relaxation (6 atoms, 384 k-points, 6 steps): 16 s on 4 vCPUs (AMD EPYC).", "r²SCAN single point with band energies (6 atoms, 384 k-points, bands at 175 k-points): 12 s on 4 vCPUs (AMD EPYC).", "r²SCAN single point with density of states (6 atoms, 216 k-points, 1,728-point k-mesh for the density of states): 14 s on 4 vCPUs (AMD EPYC).", "r²SCAN+SOC single point with density of states (6 atoms, 216 k-points, 1,728-point k-mesh for the density of states): 14 s on 16 vCPUs (AMD EPYC).", "Together these used 11 vCPU-minutes."]}}